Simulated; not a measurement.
{"formula": "La6P2NS3", "space_group": "C2/m", "property": "relaxed structure and formation energy", "method": {"name": "r²SCAN+rVV10", "program": "dft"}, "notes": ["A learned potential took the relaxation's first steps, and DFT finished it. No distortion of lower symmetry was looked for, except any that an order of spins or orbitals brings, so the crystal may be unstable against one.", "The hull is built from a list of measured and predicted phases of these elements, in the same method. Most of those were relaxed by a learned potential and then loosely by DFT, which in a few left the potential's cell as it was.", "The states at the Fermi level are averaged over about 0.1 eV.", "A label such as La1 counts that element's sites, in the structure's order.", "Our list of phases has no other structure of this formula, so none was compared."], "structure": {"cell": {"a": 18.045, "b": 4.104, "c": 8.327, "beta": 103.96}, "sites": [["La", "4i", 0.1531, 0, 0.0779], ["La", "4i", 0.1668, 0, 0.5818], ["La", "4i", 0.4995, 0, 0.2196], ["P", "4i", 0.3354, 0, 0.669], ["N", "2a", 0, 0, 0], ["S", "2c", 0, 0, 0.5], ["S", "4i", 0.3305, 0, 0.1643]], "relaxed_in": "r²SCAN+rVV10", "before_relaxation": {"source": "a calculated one from the Alexandria database", "space_group": "C2/m", "cell": {"a": 18.095, "b": 4.114, "c": 8.334, "beta": 104.01}, "sites": [["La", "4i", 0.1527, 0, 0.0779], ["La", "4i", 0.1667, 0, 0.5818], ["La", "4i", 0.4998, 0, 0.2201], ["P", "4i", 0.3351, 0, 0.6687], ["N", "2a", 0, 0, 0], ["S", "2c", 0, 0, 0.5], ["S", "4i", 0.3308, 0, 0.1643]]}}, "values": {"formation_energy_eV_per_atom": -2.102, "energy_above_hull_meV_per_atom": 48, "cohesive_energy_eV_per_atom": 5.98, "band_gap_eV": 0.0, "states_at_fermi_level_per_eV_per_atom": 0.36, "unenhanced_sommerfeld_coefficient_mJ_per_K2_per_mol_of_atoms": 0.85, "density_g_per_cm3": 5.58, "volume_Å3_per_atom": 24.93, "magnetic_order": "none", "dimensions_of_bonding": 3, "is_polar": false, "nearest_neighbours_Å": {"La–N": 2.68, "La–P": 2.9, "La–S": 2.92}, "neighbours": {"La1": "1 N at 2.68 Å, 2 P at 2.91 Å, 3 S (2 at 2.94 and 1 at 3.11 Å) and 4 La (2 at 3.83 and 2 at 3.85 Å) [LaNP₂S₃ octahedron, angles 84 to 96°]", "La2": "3 P (2 at 2.92 and 1 at 2.95 Å) and 3 S (1 at 2.92 and 2 at 2.94 Å) [LaP₃S₃ octahedron]", "La3": "2 N at 2.75 Å, 1 P at 2.90 Å, 3 S (1 at 2.97 and 2 at 3.11 Å) and 5 La (1 at 3.66, 2 at 3.83 and 2 at 3.85 Å) [LaN₂PS₃ octahedron, angles 83 to 97°]", "P": "6 La at 2.90 to 2.95 Å", "N": "6 La (2 at 2.68 and 4 at 2.75 Å)", "S1": "6 La (2 at 2.92 and 4 at 3.11 Å)", "S2": "6 La (4 at 2.94, 1 at 2.97 and 1 at 3.11 Å)"}, "lowest_mixture_of_other_formulas": [{"formula": "La2PS", "space_group": "R-3m", "share_of_atoms": 0.444, "formation_energy_eV_per_atom": -2.199, "structure_is_by_analogy": true}, {"formula": "La3PS2", "space_group": "Immm", "share_of_atoms": 0.333, "formation_energy_eV_per_atom": -2.296, "structure_is_from": "Alexandria"}, {"formula": "La4N3S", "space_group": "R-3m", "share_of_atoms": 0.222, "formation_energy_eV_per_atom": -1.833, "structure_is_by_analogy": true}], "energy_above_that_mixture_meV_per_atom": 48}, "notes_on_the_results": {"notes": ["Through its 2 P, 1 N and 3 S, La1 shares edges with 12 La, and corners with 6 La (La–N/P/S–La 173 to 180°). Through its 3 P and 3 S, La2 shares edges with 12 La, and corners with 6 La (La–P/S–La 173 to 180°). Through its 1 P, 2 N and 3 S, La3 shares edges with 12 La, and corners with 6 La (La–N/P/S–La 176 to 180°).", "The formation energy is relative to double hcp La, black P (measured enthalpies usually start from red P or else from white P, which lies higher), N₂ molecules and orthorhombic S₈.", "No lower state came from starting with parallel spins."], "on_the_method": {"known_error": "On compounds with a large volume per atom in our tests, it missed measured formation enthalpies by 0.06 eV per atom and volumes by 1.7% on average. Its competing phases and elements may have used any of our builds. Put on one zero, their energies agreed within 0.13 meV per atom in nine of ten, but about one magnetic run in fifty ended in another state."}}, "run_times": {"relaxation_and_ground_state": ["The learned potential PET-MAD, first guess at the structure, which DFT may not use (12 atoms): 14 s on 4 vCPUs (AMD EPYC).", "r²SCAN+rVV10 single point (12 atoms, 36 k-points, spin-polarised): 24 s on 4 vCPUs (AMD EPYC).", "r²SCAN+rVV10 single point, 4 runs (12 atoms): from 8 s (135 k-points, light settings) to 16 s (288 k-points) on 16 vCPUs (AMD EPYC), summing to 50 s.", "r²SCAN+rVV10 relaxation (12 atoms, 135 k-points, 5 steps): 15 s on 16 vCPUs (AMD EPYC).", "r²SCAN+rVV10 single point with band energies (12 atoms, 160 k-points, bands at 225 k-points): 19 s on 16 vCPUs (AMD EPYC).", "Together these used 25 vCPU-minutes."]}}